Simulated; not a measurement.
{"material": "amorphous Al₀.₉La₀.₁O₁.₅ on Ge₇Sn", "family": "amorphous insulators on silicon, germanium and other cubic channels", "design": {"channel": "Ge7Sn", "host": "Al", "guest": "La", "share": 0.1, "nitrogen": 0}, "what": "one periodic stack of amorphous Al₀.₉La₀.₁O₁.₅ and Ge₇Sn(001), with two interfaces", "formula": "Al54La6Sn12Ge76O106", "method": "A stack is periodic, with two abrupt interfaces on Ge₇Sn(001), and has no native oxide, interlayer, hydrogen or fixed charge. The insulator has just enough extra anions to take the electrons of the faces' cut bonds. The channel is an unstrained, ordered cell of eight atoms, and not a random alloy. The insulator was melted and quenched between the faces by the learned potential PET-MAD, with every mass set to 25 u, under restraints that keep the channel whole, its back bonds free of anions, the anions apart and the film unpolarised. Then r²SCAN relaxed it for up to about eight steps at one k-point, with the channel's inner planes held, and lined up the two sides by the potentials at their atoms. The insulator's edges are medians over 6 cells of the glass alone, which PET-MAD quenched and r²SCAN relaxed. They are from PBE0 with 1/ε∞ of exact exchange, in one snapshot of PET-MAD's zero-point and 300 K vibrations. The channel's edges are HSE06's at r²SCAN's lattice, with the valence edge raised as spin–orbit coupling raises r²SCAN's. The code is our DFT code, but for the channel's lattice and spin–orbit shift and the glass's ε∞, which are VASP's.", "check_against_measurements": {"summary": "This method failed its check, against internal photoemission from one group on 12 channels and photoemission from seven groups on silicon. Between channels, a change in the insulator's conduction edge over the channel's valence edge was 0.68 eV off (root mean square), where 0.5 was allowed and predicting no change gives 0.70. A change of insulator was 0.69 eV off for electrons, against 0.64, and 0.87 for holes, against 0.92. Without silica, both were about twice as far off as predicting no change. Against internal photoemission, the conduction edges of insulators other than silica lay 0.5 eV too low on silicon, on average, and 0.5 eV too high on germanium. Barriers for holes were 0.7 eV too high on average, and Al₂O₃'s and HfO₂'s on silicon 0.9 to 2.3 eV too high. Nine of the alloy channels weren't compared, SiGe among them. The channel's gap, which the barrier for electrons subtracts, is unchecked, as are the density, the permittivity and the bonds.", "properties": {}}, "caveats": ["The potential feels no long-range field, and it sets where the ions near the interface end up, and so the interface's dipole. Melting eight pairs again in r²SCAN moved their mean barriers by up to 0.7 eV, and the standard errors leave that out.", "A stack has a gap if r²SCAN gives it over 0.3 eV at its one k-point. The others are averaged in, and the mean is unsound if they are the majority.", "By our own rule, a cell is partly crystallised if its cations' strongest Bragg peak is over half a perfect crystal's. Glassy ones have 0.15 to 0.4 of it, and some lie between.", "The hybrid's gaps of these glasses can miss those of real films by about 2 eV either way. Silica's is 9.9 eV against a measured 8.9 (Afanas'ev and Stesmans, 2000)."], "caution": "Some of these results are doubtful; see the notes after them.", "against_photoemission": "This very pair wasn't compared. In the check's Al₂O₃ on Ge₇Sn, the insulator's conduction edge over the channel's valence edge is within 0.1 eV of one group's measured value, and the barrier for holes is 0.97 eV above what follows from that group's gap of the insulator. This design may miss by another amount.", "this_stack": {"electron_barrier_ev": 3.56, "hole_barrier_ev": 3.483, "r2scan_gap_at_one_k_point_ev": 0.343}, "mean_of_all_stacks": {"electron_barrier_ev": null, "hole_barrier_ev": null, "percent_with_a_gap": 30.0}, "partly_crystallised": false, "strongest_bragg_peak_of_the_cations": 0.205, "mean_atom_of_the_channel_faces": {"bonds_to_insulator_anions": 1.938, "bonds_to_insulator_cations": 0.125, "bonds_along_the_face": 0.125, "share_with_under_four_bonds": 0.0}, "largest_force_left_ev_angstrom": 0.081, "quench_ps": 13.8, "structure_from_learned_potential": {"lattice_angstrom": [[11.592, 0.0, 0.0], [0.0, 11.592, 0.0], [0.0, 0.0, 32.486]], "sites_fractional": [["Ge", 0.9785, 0.9812, 0.4572], ["Ge", 0.2649, 0.2627, 0.4495], ["Ge", 0.9613, 0.4212, 0.4517], ["Ge", 0.2691, 0.7979, 0.4468], ["Ge", 0.5138, 0.9707, 0.4495], ["Ge", 0.7704, 0.2899, 0.4426], ["Ge", 0.4734, 0.4672, 0.4521], ["Ge", 0.7698, 0.7762, 0.4493], ["Ge", 0.1216, 0.3642, 0.4025], ["Sn", 0.3929, 0.1244, 0.4056], ["Ge", 0.1199, 0.8899, 0.4038], ["Sn", 0.3695, 0.625, 0.407], ["Ge", 0.6231, 0.3875, 0.401], ["Sn", 0.8776, 0.1231, 0.4042], ["Ge", 0.6386, 0.8695, 0.3994], ["Sn", 0.89, 0.6153, 0.4121], ["Ge", 0.0047, 0.2484, 0.3557], ["Ge", 0.2501, 0.004, 0.3585], ["Ge", 0.0056, 0.7528, 0.3601], ["Ge", 0.2417, 0.4964, 0.3587], ["Ge", 0.5091, 0.2566, 0.3566], ["Ge", 0.7477, 0.9997, 0.3559], ["Ge", 0.5026, 0.7497, 0.3584], ["Ge", 0.752, 0.5078, 0.3585], ["Ge", 0.125, 0.125, 0.3137], ["Ge", 0.375, 0.375, 0.3137], ["Ge", 0.125, 0.625, 0.3137], ["Ge", 0.375, 0.875, 0.3137], ["Ge", 0.625, 0.125, 0.3137], ["Ge", 0.875, 0.375, 0.3137], ["Ge", 0.625, 0.625, 0.3137], ["Ge", 0.875, 0.875, 0.3137], ["Ge", 0.0041, 0.9959, 0.2706], ["Ge", 0.2459, 0.2541, 0.2706], ["Ge", 0.0041, 0.4959, 0.2706], ["Ge", 0.2459, 0.7541, 0.2706], ["Ge", 0.5041, 0.9959, 0.2706], ["Ge", 0.7459, 0.2541, 0.2706], ["Ge", 0.5041, 0.4959, 0.2706], ["Ge", 0.7459, 0.7541, 0.2706], ["Ge", 0.125, 0.375, 0.2245], ["Sn", 0.375, 0.125, 0.2245], ["Ge", 0.125, 0.875, 0.2245], ["Sn", 0.375, 0.625, 0.2245], ["Ge", 0.625, 0.375, 0.2245], ["Sn", 0.875, 0.125, 0.2245], ["Ge", 0.625, 0.875, 0.2245], ["Sn", 0.875, 0.625, 0.2245], ["Ge", 0.0041, 0.2541, 0.1784], ["Ge", 0.2459, 0.9959, 0.1784], ["Ge", 0.0041, 0.7541, 0.1784], ["Ge", 0.2459, 0.4959, 0.1784], ["Ge", 0.5041, 0.2541, 0.1784], ["Ge", 0.7459, 0.9959, 0.1784], ["Ge", 0.5041, 0.7541, 0.1784], ["Ge", 0.7459, 0.4959, 0.1784], ["Ge", 0.125, 0.125, 0.1353], ["Ge", 0.375, 0.375, 0.1353], ["Ge", 0.125, 0.625, 0.1353], ["Ge", 0.375, 0.875, 0.1353], ["Ge", 0.625, 0.125, 0.1353], ["Ge", 0.875, 0.375, 0.1353], ["Ge", 0.625, 0.625, 0.1353], ["Ge", 0.875, 0.875, 0.1353], ["Ge", 0.003, 0.0018, 0.0924], ["Ge", 0.2536, 0.2484, 0.0946], ["Ge", 0.013, 0.4912, 0.0918], ["Ge", 0.2507, 0.7546, 0.0917], ["Ge", 0.5123, 0.9896, 0.0885], ["Ge", 0.7516, 0.2492, 0.0886], ["Ge", 0.5076, 0.4895, 0.0928], ["Ge", 0.7491, 0.7548, 0.0909], ["Ge", 0.1502, 0.3797, 0.0487], ["Sn", 0.4189, 0.1616, 0.0487], ["Ge", 0.1443, 0.8977, 0.0498], ["Sn", 0.3981, 0.634, 0.0481], ["Ge", 0.629, 0.3737, 0.0432], ["Sn", 0.8972, 0.1391, 0.0403], ["Ge", 0.6438, 0.8731, 0.0384], ["Sn", 0.8854, 0.6242, 0.0478], ["Ge", 0.0599, 0.2548, 0.9976], ["Ge", 0.2616, 0.0418, 0.0099], ["Ge", 0.0115, 0.7797, 0.0099], ["Ge", 0.2848, 0.4904, 0.0019], ["Ge", 0.5294, 0.2948, 0.9771], ["Ge", 0.7955, 0.9861, 0.9939], ["Ge", 0.5596, 0.7068, 0.9975], ["Ge", 0.7533, 0.5008, 0.0003], ["O", 0.486, 0.1599, 0.5399], ["O", 0.7472, 0.0891, 0.7986], ["O", 0.2666, 0.5293, 0.6588], ["O", 0.419, 0.8338, 0.5449], ["Al", 0.2344, 0.0858, 0.8675], ["Al", 0.453, 0.9999, 0.5447], ["O", 0.003, 0.5797, 0.5492], ["Al", 0.1951, 0.2337, 0.9267], ["Al", 0.5071, 0.7277, 0.6728], ["O", 0.6815, 0.2181, 0.4774], ["O", 0.5082, 0.5551, 0.6554], ["O", 0.0566, 0.9781, 0.8077], ["O", 0.7611, 0.4523, 0.8014], ["O", 0.6691, 0.1443, 0.8751], ["Al", 0.4835, 0.6363, 0.8526], ["Al", 0.2299, 0.3967, 0.8516], ["Al", 0.2031, 0.8785, 0.6797], ["O", 0.5265, 0.2117, 0.8183], ["O", 0.4968, 0.1463, 0.9724], ["O", 0.7523, 0.4841, 0.6849], ["Al", 0.1064, 0.6041, 0.9298], ["Al", 0.2305, 0.3101, 0.5962], ["Al", 0.2775, 0.6283, 0.704], ["Al", 0.6389, 0.6193, 0.5151], ["Al", 0.7529, 0.0507, 0.7463], ["Al", 0.474, 0.7288, 0.5788], ["Al", 0.8145, 0.2709, 0.5848], ["Al", 0.2684, 0.8427, 0.5384], ["Al", 0.3905, 0.5074, 0.625], ["O", 0.5502, 0.612, 0.8035], ["Al", 0.4135, 0.4163, 0.9167], ["Al", 0.9869, 0.2228, 0.8632], ["O", 0.9426, 0.2658, 0.7094], ["O", 0.2248, 0.5621, 0.9595], ["O", 0.4078, 0.2048, 0.7434], ["Al", 0.2429, 0.4572, 0.7775], ["O", 0.2951, 0.176, 0.6101], ["Al", 0.5789, 0.8858, 0.8735], ["O", 0.7862, 0.0535, 0.9467], ["O", 0.566, 0.0006, 0.5008], ["O", 0.7836, 0.671, 0.7583], ["O", 0.2078, 0.5321, 0.8247], ["O", 0.7156, 0.1767, 0.5613], ["La", 0.2637, 0.1687, 0.6886], ["O", 0.152, 0.318, 0.6494], ["O", 0.7476, 0.9006, 0.7318], ["Al", 0.8586, 0.5343, 0.5553], ["O", 0.1039, 0.3223, 0.8417], ["Al", 0.0555, 0.4091, 0.5479], ["Al", 0.2196, 0.6757, 0.8402], ["O", 0.987, 0.8038, 0.7443], ["Al", 0.2477, 0.0407, 0.5973], ["Al", 0.9083, 0.0487, 0.8075], ["O", 0.0917, 0.6313, 0.6278], ["O", 0.4692, 0.7989, 0.6268], ["Al", 0.4792, 0.5964, 0.7535], ["O", 0.021, 0.0392, 0.5038], ["La", 0.6661, 0.3411, 0.8603], ["O", 0.7662, 0.6813, 0.841], ["Al", 0.6853, 0.8686, 0.6837], ["O", 0.1291, 0.6337, 0.7175], ["O", 0.1111, 0.1558, 0.8896], ["O", 0.1281, 0.2642, 0.5549], ["Al", 0.0089, 0.131, 0.7222], ["Al", 0.6145, 0.0892, 0.8269], ["O", 0.46, 0.7222, 0.9585], ["O", 0.2764, 0.3614, 0.9011], ["La", 0.5207, 0.2239, 0.6074], ["Al", 0.8762, 0.4376, 0.9163], ["O", 0.6595, 0.716, 0.6812], ["O", 0.2136, 0.9385, 0.8748], ["O", 0.2045, 0.9119, 0.7315], ["Al", 0.0453, 0.6957, 0.5796], ["O", 0.5965, 0.6643, 0.5632], ["O", 0.6584, 0.603, 0.9741], ["O", 0.3773, 0.3729, 0.6034], ["O", 0.1831, 0.7744, 0.5777], ["O", 0.9723, 0.8471, 0.8807], ["O", 0.5799, 0.7261, 0.8814], ["O", 0.1055, 0.046, 0.5796], ["O", 0.5318, 0.5256, 0.4954], ["Al", 0.4561, 0.9579, 0.6458], ["Al", 0.829, 0.8171, 0.8571], ["O", 0.9347, 0.7898, 0.5922], ["Al", 0.238, 0.6833, 0.6196], ["La", 0.9228, 0.3814, 0.7647], ["O", 0.3656, 0.3671, 0.4692], ["O", 0.5394, 0.8967, 0.6861], ["Al", 0.1164, 0.4777, 0.6388], ["O", 0.9124, 0.1986, 0.6176], ["Al", 0.7792, 0.0575, 0.8935], ["La", 0.954, 0.9893, 0.6201], ["O", 0.9736, 0.2036, 0.8041], ["O", 0.3841, 0.8943, 0.4605], ["O", 0.5412, 0.3218, 0.6823], ["O", 0.8547, 0.8834, 0.809], ["O", 0.0579, 0.1102, 0.6714], ["O", 0.1397, 0.1532, 0.7473], ["Al", 0.8224, 0.4612, 0.6374], ["O", 0.2723, 0.749, 0.6667], ["O", 0.3272, 0.9685, 0.968], ["La", 0.3257, 0.8014, 0.9204], ["O", 0.4251, 0.6967, 0.7176], ["O", 0.4904, 0.0134, 0.5973], ["O", 0.3376, 0.5322, 0.7473], ["O", 0.8779, 0.3155, 0.8832], ["O", 0.1589, 0.4488, 0.5868], ["Al", 0.8449, 0.8155, 0.7614], ["O", 0.0809, 0.319, 0.9495], ["O", 0.4588, 0.108, 0.6693], ["O", 0.6035, 0.5371, 0.7325], ["O", 0.4838, 0.9438, 0.9101], ["O", 0.9682, 0.4256, 0.6487], ["Al", 0.4227, 0.0575, 0.9371], ["O", 0.8699, 0.8778, 0.4711], ["O", 0.7296, 0.9169, 0.8793], ["O", 0.8814, 0.6816, 0.6807], ["O", 0.3598, 0.6272, 0.5929], ["O", 0.1696, 0.6855, 0.8905], ["O", 0.9139, 0.8791, 0.9787], ["Al", 0.023, 0.7267, 0.6967], ["Al", 0.3902, 0.2223, 0.7966], ["Al", 0.6253, 0.1476, 0.5191], ["O", 0.7416, 0.5009, 0.8969], ["O", 0.0595, 0.851, 0.666], ["O", 0.2622, 0.1518, 0.8191], ["Al", 0.9368, 0.8004, 0.9308], ["O", 0.1259, 0.3724, 0.7639], ["O", 0.5423, 0.3338, 0.924], ["Al", 0.7112, 0.5951, 0.7993], ["Al", 0.7135, 0.6467, 0.8934], ["O", 0.7804, 0.8738, 0.6423], ["Al", 0.0, 0.2666, 0.6557], ["O", 0.7277, 0.3593, 0.6162], ["O", 0.819, 0.5889, 0.6065], ["Al", 0.0918, 0.8863, 0.8498], ["O", 0.2039, 0.787, 0.4948], ["O", 0.3265, 0.3601, 0.809], ["O", 0.9072, 0.0488, 0.7481], ["O", 0.9035, 0.0836, 0.8635], ["O", 0.1768, 0.1506, 0.9802], ["O", 0.9029, 0.3839, 0.5619], ["Al", 0.8365, 0.7329, 0.6284], ["O", 0.6591, 0.7409, 0.4822], ["O", 0.7697, 0.5481, 0.5147], ["O", 0.2067, 0.1702, 0.4852], ["O", 0.3614, 0.719, 0.8485], ["O", 0.8121, 0.7377, 0.9156], ["Al", 0.1065, 0.8734, 0.7691], ["O", 0.1415, 0.78, 0.8127], ["O", 0.5492, 0.9557, 0.8279], ["O", 0.3215, 0.1406, 0.9091], ["O", 0.2913, 0.9984, 0.5463], ["Al", 0.1321, 0.2305, 0.7943], ["Al", 0.1264, 0.126, 0.5293], ["Al", 0.596, 0.4584, 0.6853], ["O", 0.9901, 0.5307, 0.9137], ["O", 0.4607, 0.5069, 0.8782], ["Al", 0.5286, 0.1892, 0.7088], ["O", 0.6613, 0.1323, 0.7191], ["O", 0.2852, 0.9702, 0.6457], ["O", 0.3903, 0.3974, 0.9727], ["Al", 0.7504, 0.6229, 0.7075], ["O", 0.0527, 0.4137, 0.4936], ["O", 0.0532, 0.7325, 0.9575], ["O", 0.8293, 0.4091, 0.9677]]}, "structure_after_r2scan": {"lattice_angstrom": [[11.592, 0.0, 0.0], [0.0, 11.592, 0.0], [0.0, 0.0, 32.486]], "sites_fractional": [["Ge", 0.964, 0.9826, 0.4543], ["Ge", 0.2552, 0.2565, 0.4515], ["Ge", 0.9514, 0.4178, 0.4525], ["Ge", 0.2584, 0.7932, 0.4464], ["Ge", 0.5044, 0.964, 0.4493], ["Ge", 0.757, 0.2872, 0.4448], ["Ge", 0.4643, 0.4643, 0.4522], ["Ge", 0.7578, 0.7728, 0.4492], ["Ge", 0.1151, 0.3625, 0.403], ["Sn", 0.3869, 0.123, 0.4062], ["Ge", 0.1136, 0.8888, 0.4028], ["Sn", 0.3624, 0.6226, 0.4063], ["Ge", 0.6174, 0.386, 0.4006], ["Sn", 0.8646, 0.1274, 0.4026], ["Ge", 0.6305, 0.8668, 0.3981], ["Sn", 0.8843, 0.614, 0.412], ["Ge", 0.0019, 0.2464, 0.3556], ["Ge", 0.2478, 0.0019, 0.3585], ["Ge", 0.0019, 0.7498, 0.36], ["Ge", 0.2374, 0.492, 0.3586], ["Ge", 0.5054, 0.2537, 0.3572], ["Ge", 0.7436, 0.9959, 0.3555], ["Ge", 0.4979, 0.746, 0.3577], ["Ge", 0.7491, 0.5051, 0.3584], ["Ge", 0.125, 0.125, 0.3137], ["Ge", 0.375, 0.375, 0.3137], ["Ge", 0.125, 0.625, 0.3137], ["Ge", 0.375, 0.875, 0.3137], ["Ge", 0.625, 0.125, 0.3137], ["Ge", 0.875, 0.375, 0.3137], ["Ge", 0.625, 0.625, 0.3137], ["Ge", 0.875, 0.875, 0.3137], ["Ge", 0.0041, 0.9959, 0.2706], ["Ge", 0.2459, 0.2541, 0.2706], ["Ge", 0.0041, 0.4959, 0.2706], ["Ge", 0.2459, 0.7541, 0.2706], ["Ge", 0.5041, 0.9959, 0.2706], ["Ge", 0.7459, 0.2541, 0.2706], ["Ge", 0.5041, 0.4959, 0.2706], ["Ge", 0.7459, 0.7541, 0.2706], ["Ge", 0.125, 0.375, 0.2245], ["Sn", 0.375, 0.125, 0.2245], ["Ge", 0.125, 0.875, 0.2245], ["Sn", 0.375, 0.625, 0.2245], ["Ge", 0.625, 0.375, 0.2245], ["Sn", 0.875, 0.125, 0.2245], ["Ge", 0.625, 0.875, 0.2245], ["Sn", 0.875, 0.625, 0.2245], ["Ge", 0.0041, 0.2541, 0.1784], ["Ge", 0.2459, 0.9959, 0.1784], ["Ge", 0.0041, 0.7541, 0.1784], ["Ge", 0.2459, 0.4959, 0.1784], ["Ge", 0.5041, 0.2541, 0.1784], ["Ge", 0.7459, 0.9959, 0.1784], ["Ge", 0.5041, 0.7541, 0.1784], ["Ge", 0.7459, 0.4959, 0.1784], ["Ge", 0.125, 0.125, 0.1353], ["Ge", 0.375, 0.375, 0.1353], ["Ge", 0.125, 0.625, 0.1353], ["Ge", 0.375, 0.875, 0.1353], ["Ge", 0.625, 0.125, 0.1353], ["Ge", 0.875, 0.375, 0.1353], ["Ge", 0.625, 0.625, 0.1353], ["Ge", 0.875, 0.875, 0.1353], ["Ge", 0.9984, 0.0039, 0.0923], ["Ge", 0.2503, 0.2528, 0.0947], ["Ge", 0.0063, 0.4951, 0.0927], ["Ge", 0.2475, 0.756, 0.0921], ["Ge", 0.5081, 0.9947, 0.0885], ["Ge", 0.7456, 0.2532, 0.0891], ["Ge", 0.5048, 0.4881, 0.0928], ["Ge", 0.746, 0.7557, 0.0908], ["Ge", 0.1357, 0.3776, 0.05], ["Sn", 0.3932, 0.1497, 0.0459], ["Ge", 0.13, 0.8899, 0.0491], ["Sn", 0.3818, 0.6236, 0.0488], ["Ge", 0.6185, 0.3692, 0.0424], ["Sn", 0.8824, 0.1352, 0.0399], ["Ge", 0.6309, 0.8695, 0.0387], ["Sn", 0.8732, 0.6183, 0.0464], ["Ge", 0.0466, 0.2502, 0.9997], ["Ge", 0.2406, 0.0306, 0.0081], ["Ge", 0.9933, 0.7759, 0.0094], ["Ge", 0.26, 0.49, 0.0024], ["Ge", 0.4985, 0.267, 0.9824], ["Ge", 0.7771, 0.9827, 0.9945], ["Ge", 0.5372, 0.7039, 0.9991], ["Ge", 0.7341, 0.4987, 0.0008], ["O", 0.4693, 0.1455, 0.5393], ["O", 0.7233, 0.0822, 0.7978], ["O", 0.2472, 0.5199, 0.6586], ["O", 0.4075, 0.8167, 0.5438], ["Al", 0.2087, 0.0777, 0.8686], ["Al", 0.4404, 0.9847, 0.5452], ["O", 0.9855, 0.568, 0.5498], ["Al", 0.1743, 0.2278, 0.927], ["Al", 0.4864, 0.7177, 0.6734], ["O", 0.6627, 0.2087, 0.476], ["O", 0.4892, 0.543, 0.6556], ["O", 0.0323, 0.9693, 0.8074], ["O", 0.7308, 0.4419, 0.8037], ["O", 0.6439, 0.1357, 0.8746], ["Al", 0.46, 0.6237, 0.8534], ["Al", 0.2068, 0.3874, 0.8514], ["Al", 0.1819, 0.867, 0.6786], ["O", 0.4987, 0.2034, 0.8188], ["O", 0.5007, 0.1194, 0.9666], ["O", 0.7317, 0.4726, 0.6856], ["Al", 0.0803, 0.5999, 0.9297], ["Al", 0.2104, 0.2994, 0.5967], ["Al", 0.2572, 0.619, 0.7041], ["Al", 0.6272, 0.6162, 0.5154], ["Al", 0.7305, 0.0396, 0.746], ["Al", 0.4592, 0.7142, 0.5793], ["Al", 0.7965, 0.2611, 0.5843], ["Al", 0.2561, 0.8273, 0.5391], ["Al", 0.3722, 0.4945, 0.6256], ["O", 0.5259, 0.6014, 0.8039], ["Al", 0.3912, 0.4075, 0.9199], ["Al", 0.9624, 0.2153, 0.864], ["O", 0.9182, 0.2539, 0.708], ["O", 0.1971, 0.5674, 0.9618], ["O", 0.3856, 0.1893, 0.743], ["Al", 0.2115, 0.4509, 0.7766], ["O", 0.2734, 0.1634, 0.609], ["Al", 0.5537, 0.8751, 0.8709], ["O", 0.7681, 0.0426, 0.9462], ["O", 0.5561, 0.9889, 0.5007], ["O", 0.7615, 0.6597, 0.7589], ["O", 0.1864, 0.5234, 0.8249], ["O", 0.6991, 0.1677, 0.5601], ["La", 0.2422, 0.1523, 0.6884], ["O", 0.1315, 0.3065, 0.6496], ["O", 0.7268, 0.8894, 0.7315], ["Al", 0.8401, 0.5246, 0.5555], ["O", 0.0798, 0.3139, 0.843], ["Al", 0.0374, 0.4034, 0.5486], ["Al", 0.1956, 0.6673, 0.8399], ["O", 0.9647, 0.7944, 0.7445], ["Al", 0.227, 0.0282, 0.5957], ["Al", 0.8849, 0.0407, 0.8076], ["O", 0.0727, 0.6197, 0.628], ["O", 0.4495, 0.7859, 0.6267], ["Al", 0.4554, 0.5832, 0.754], ["O", 0.9973, 0.0505, 0.5], ["La", 0.6352, 0.3333, 0.8634], ["O", 0.7438, 0.6727, 0.8413], ["Al", 0.6647, 0.8575, 0.6835], ["O", 0.1098, 0.627, 0.7179], ["O", 0.0867, 0.1491, 0.8913], ["O", 0.1049, 0.2577, 0.5558], ["Al", 0.9872, 0.1222, 0.7223], ["Al", 0.59, 0.0821, 0.8261], ["O", 0.4413, 0.7216, 0.9593], ["O", 0.2553, 0.3543, 0.9011], ["La", 0.5017, 0.2112, 0.607], ["Al", 0.8505, 0.4318, 0.9163], ["O", 0.6389, 0.7051, 0.6815], ["O", 0.1861, 0.9306, 0.876], ["O", 0.1795, 0.907, 0.73], ["Al", 0.0277, 0.6843, 0.5802], ["O", 0.5854, 0.6551, 0.5642], ["O", 0.6397, 0.6038, 0.9765], ["O", 0.3578, 0.3601, 0.6041], ["O", 0.1671, 0.7591, 0.5774], ["O", 0.9469, 0.8391, 0.8804], ["O", 0.5564, 0.7162, 0.8807], ["O", 0.0863, 0.0341, 0.5763], ["O", 0.5193, 0.5229, 0.4958], ["Al", 0.4371, 0.9452, 0.645], ["Al", 0.8044, 0.8101, 0.8568], ["O", 0.9156, 0.7776, 0.5918], ["Al", 0.2209, 0.6679, 0.6198], ["La", 0.8862, 0.3662, 0.7645], ["O", 0.3575, 0.3629, 0.4683], ["O", 0.5182, 0.8846, 0.686], ["Al", 0.0962, 0.4665, 0.6392], ["O", 0.893, 0.1867, 0.6169], ["Al", 0.7543, 0.0487, 0.8931], ["La", 0.9341, 0.9781, 0.6196], ["O", 0.9497, 0.1948, 0.8049], ["O", 0.376, 0.8861, 0.4588], ["O", 0.5199, 0.3094, 0.6824], ["O", 0.8302, 0.8755, 0.8087], ["O", 0.0361, 0.0983, 0.6714], ["O", 0.1169, 0.1513, 0.7473], ["Al", 0.8019, 0.45, 0.6381], ["O", 0.2528, 0.7383, 0.6664], ["O", 0.3066, 0.9602, 0.9663], ["La", 0.2999, 0.7916, 0.9206], ["O", 0.4042, 0.6847, 0.7179], ["O", 0.4805, 0.9997, 0.5973], ["O", 0.3128, 0.521, 0.7472], ["O", 0.8537, 0.3076, 0.8846], ["O", 0.1419, 0.4399, 0.5876], ["Al", 0.8226, 0.8047, 0.7617], ["O", 0.0667, 0.3166, 0.952], ["O", 0.4377, 0.0954, 0.6685], ["O", 0.5801, 0.5245, 0.7331], ["O", 0.4537, 0.9301, 0.906], ["O", 0.9481, 0.4139, 0.6481], ["Al", 0.4047, 0.0458, 0.9347], ["O", 0.8567, 0.8791, 0.4683], ["O", 0.7035, 0.9088, 0.8785], ["O", 0.8611, 0.6697, 0.6809], ["O", 0.3437, 0.6131, 0.5926], ["O", 0.1433, 0.6774, 0.8898], ["O", 0.8914, 0.8727, 0.9802], ["Al", 0.0016, 0.7173, 0.6973], ["Al", 0.3628, 0.2095, 0.7961], ["Al", 0.6087, 0.1369, 0.5185], ["O", 0.7153, 0.4945, 0.898], ["O", 0.0381, 0.839, 0.6654], ["O", 0.236, 0.1404, 0.8197], ["Al", 0.911, 0.7968, 0.9309], ["O", 0.09, 0.3707, 0.7649], ["O", 0.516, 0.3239, 0.9309], ["Al", 0.6865, 0.5859, 0.8], ["Al", 0.6903, 0.6406, 0.8938], ["O", 0.7618, 0.8624, 0.6424], ["Al", 0.9793, 0.255, 0.6555], ["O", 0.7097, 0.3478, 0.6161], ["O", 0.8001, 0.5772, 0.6068], ["Al", 0.0672, 0.8777, 0.8495], ["O", 0.1933, 0.7777, 0.4941], ["O", 0.2931, 0.3463, 0.8064], ["O", 0.8847, 0.0409, 0.7481], ["O", 0.879, 0.0754, 0.8635], ["O", 0.1573, 0.1434, 0.981], ["O", 0.8834, 0.3741, 0.5608], ["Al", 0.818, 0.7215, 0.6285], ["O", 0.6487, 0.7385, 0.4828], ["O", 0.7571, 0.5435, 0.5135], ["O", 0.2012, 0.1648, 0.4885], ["O", 0.3379, 0.7063, 0.8496], ["O", 0.7862, 0.7329, 0.9167], ["Al", 0.0842, 0.8669, 0.7686], ["O", 0.12, 0.7729, 0.8122], ["O", 0.5278, 0.9475, 0.8257], ["O", 0.299, 0.133, 0.9097], ["O", 0.2806, 0.9804, 0.5475], ["Al", 0.1065, 0.2272, 0.7947], ["Al", 0.1032, 0.1246, 0.529], ["Al", 0.5747, 0.4462, 0.686], ["O", 0.9631, 0.5266, 0.9149], ["O", 0.4435, 0.4931, 0.8798], ["Al", 0.5064, 0.1763, 0.7083], ["O", 0.6398, 0.1189, 0.7174], ["O", 0.2643, 0.9577, 0.6442], ["O", 0.3587, 0.3976, 0.9746], ["Al", 0.7297, 0.6122, 0.7078], ["O", 0.0423, 0.4053, 0.494], ["O", 0.0311, 0.7316, 0.9567], ["O", 0.807, 0.4056, 0.968]]}, "definitions": "The barrier for holes is the channel's valence edge less the insulator's, and that for electrons is the insulator's conduction edge less the channel's. By our own rule, the glass's valence edge passes over one filled level for every 20 anions, which in oxides usually puts it 0.2 to 0.7 eV under the highest, and with nitrogen can put it further. Its conduction edge passes over up to as many empty levels that are spread over fewer than ten atoms.", "notes_on_the_results": {"caveats": ["The channel has next to no gap in this calculation, and any that the real one has would lower the barrier for electrons."], "why_null": "Most of this design's stacks have no gap, so charge can cross their interfaces and pin the line-up. The mean barriers are left null, as are those of each stack with no gap."}, "run_times": ["r²SCAN and HSE06 on the channel's crystal in our DFT code (8 atoms): 55 s on 16 vCPUs (Intel Xeon).", "melt, quench and vibrations of the glass with PET-MAD, 6 runs (120 atoms): 2,777 to 2,895 s each on 4 vCPUs (AMD EPYC).", "r²SCAN relaxation of the glass in our DFT code, 6 runs (120 atoms): 106 to 367 s each on 16 vCPUs (AMD EPYC, Intel Xeon).", "levels of the glass in our DFT code, once with HSE06 and twice with dielectric-dependent PBE0, 6 runs (120 atoms): 172 to 497 s each on 16 vCPUs (AMD EPYC, Intel Xeon).", "melt and quench of the insulator on the channel with PET-MAD, 10 runs (254 atoms): 532 to 3,785 s each on 16 vCPUs (AMD EPYC, Intel Xeon).", "r²SCAN relaxation of the stack in our DFT code, 10 runs (254 atoms): 186 to 644 s each on 16 vCPUs (AMD EPYC, Intel Xeon)."]}